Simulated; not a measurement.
{"formula": "K2TeI6", "space_group": "P2_1/c", "property": "band gap", "method": {"name": "HSE06, without phonons or spin–orbit coupling, but for the values that name the coupling", "program": "dft", "known_error": "In our tests on 150 semiconductors to which it gave 1 to 4 eV, HSE06 missed the measured gap by 0.3 eV on average, and was up to about 1 eV too narrow in ionic ones."}, "notes": ["The change that spin–orbit coupling makes to the gap is from HSE06 made self-consistent with it.", "HSE06's band edges weren't searched for again with the coupling, so its gap with that may really be narrower.", "In our tests on 16 gaps under 4 eV, HSE06 with the coupling was 0.2 eV narrower than measured on average, and it can be 1 eV narrower in an ionic crystal.", "Coordinates of k are in the reciprocal axes of the conventional cell."], "caution": "The crystal's structure or ground state is in some doubt; see the notes after the results.", "structure": {"cell": {"a": 7.889, "b": 8.269, "c": 13.759, "beta": 124.45}, "sites": [["K", "4e", 0.2818, 0.0854, 0.7532], ["Te", "2a", 0, 0, 0], ["I", "4e", 0.1636, 0.0047, 0.2533], ["I", "4e", 0.2307, 0.6976, 0.0382], ["I", "4e", 0.3529, 0.1968, 0.0466]], "relaxed_in": "r²SCAN+rVV10", "starting_structure": "a calculated one from the Materials Project"}, "values": {"band_gap_eV": 2.17, "gap_type": "indirect", "valence_top_at": "Γ", "conduction_bottom_at": "zone-boundary point k = (0.5, 0, 0)", "least_direct_gap_eV": 2.42, "least_direct_gap_at": "Γ", "band_gap_with_spin_orbit_eV": 1.9, "least_direct_gap_with_spin_orbit_eV": 1.96}, "measured": ["Measured: optical gap 1.38 eV (optical)."], "ground_state": {"method": "r²SCAN+rVV10", "program": "dft", "energy_above_hull_meV_per_atom": 0, "band_gap_eV": 1.81, "band_gap_with_spin_orbit_eV": 1.57, "magnetic_order": "none"}, "notes_on_the_results": {"notes": ["The remaining notes are on the crystal's structure and ground state.", "Only estimates put some other structures of this formula higher, so one may still be lower. They rest partly on a stored DFT result in the DFT code's r²SCAN, shifted by a fit to the scale of the DFT code's r²SCAN+rVV10, and partly on a structure that a learned potential relaxed, and DFT didn't.", "The ground state's band edges weren't searched for again with spin–orbit coupling, so its gap with that may be too wide."]}, "run_times": {"this_property": ["HSE06 single point with band energies (18 atoms, 18 k-points, bands at 7 k-points): 42 s on 32 vCPUs (AMD EPYC).", "HSE06 single point with band energies (18 atoms, 6 k-points, bands at 1 k-point): 21 s on 16 vCPUs (AMD EPYC).", "HSE06+SOC single point with band energies (18 atoms, 6 k-points, bands at 1 k-point): 70 s on 32 vCPUs (AMD EPYC).", "Together these used 65 vCPU-minutes."]}}